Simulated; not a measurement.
{"formula": "Sc4Se5S", "space_group": "C2/m", "property": "band gap", "method": {"name": "HSE06, without phonons or spin–orbit coupling, but for the values that name the coupling", "program": "dft"}, "notes": ["The change that spin–orbit coupling makes to the gap is from HSE06 made self-consistent with it.", "Coordinates of k are in the reciprocal axes of the conventional cell."], "caution": "The crystal's structure or ground state is in some doubt; see the notes after the results.", "structure": {"cell": {"a": 16.613, "b": 3.817, "c": 7.738, "beta": 104.06}, "sites": [["Sc", "4i", 0.1722, 0, 0.601], ["Sc", "4i", 0.4968, 0, 0.2436], ["Se", "2a", 0, 0, 0], ["Se", "4i", 0.3368, 0, 0.6539], ["Se", "4i", 0.3376, 0, 0.171], ["S", "2c", 0, 0, 0.5]], "relaxed_in": "r²SCAN", "starting_structure": "a calculated one from the Alexandria database"}, "values": {"band_gap_eV": 0.41, "gap_type": "indirect", "valence_top_at": "zone-boundary point k = (1, 0, −0.5)", "conduction_bottom_at": "zone-boundary point k = (1, 0, 0)", "least_direct_gap_eV": 0.59, "least_direct_gap_at": "Γ", "band_gap_with_spin_orbit_eV": 0.4, "least_direct_gap_with_spin_orbit_eV": 0.45}, "ground_state": {"method": "r²SCAN", "program": "dft", "energy_above_hull_meV_per_atom": 91, "band_gap_eV": 0.0, "magnetic_order": "none"}, "notes_on_the_results": {"notes": ["The remaining notes are on the crystal's structure and ground state.", "The ground state's bands, in r²SCAN, touch or overlap only slightly, and that functional can close a real gap."], "on_the_method": {"known_error": "In our tests on 27 semiconductors to which it gave under 1 eV, HSE06 missed the measured gap by 0.2 eV on average."}}, "run_times": {"this_property": ["HSE06 single point with band energies, 6 runs (10 atoms): from 20 s (36 k-points, bands at 2 k-points) to 41 s (80 k-points, bands at 2 k-points) on 16 vCPUs, summing to 3.1 min.", "r²SCAN+SOC single point with band energies (10 atoms, 135 k-points, with a search for the band edges over many further k-points): 15 s on 16 vCPUs (AMD EPYC).", "HSE06+SOC single point with band energies, 2 runs (10 atoms, 60 k-points): 2.6 min (bands at 1 k-point) and 3.0 min (bands at 5 k-points) on 32 vCPUs (AMD EPYC).", "Together these used 3.9 vCPU-hours."]}}